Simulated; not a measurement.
{"formula": "LiRhO2", "space_group": "R-3m", "property": "refractive index and optical absorption", "method": {"name": "r²SCAN by independent particles, moved to HSE06's gap, without excitons, local fields, phonons or spin–orbit coupling", "program": "dft", "known_error": "In our tests on 54 crystals with direct gaps over 1.2 eV, it missed the refractive index measured below the gap by 3% on average, while Abbe numbers were about a quarter too high, and absorption near the edge was often only half the measured."}, "notes": ["If this gap lies between the filled and the empty d levels of Rh, excitations within that shell can absorb light far below it.", "The onsets share the error of HSE06's gap. In our tests on 13 compounds of Ru, Rh or Os without moments, to which it gave under 2.3 eV, HSE06's gap was always wider than the measured one, by 0.35 eV on average.", "Coordinates of k are in the reciprocal axes of the conventional cell.", "The remaining notes are on the crystal's structure and ground state.", "In our tests on compounds of Rh, Ir, Pd, Pt or Au with oxygen or a halogen, the gap in r²SCAN was typically 30 to 50% narrower than HSE06's, which may itself be too wide."], "values": {"refractive_index_at_long_wavelengths": 2.39, "electronic_permittivity": 5.7, "refractive_index_at_589_nm": 2.5, "refractive_index_at_589_nm_by_polarisation": {"across c": 2.6, "along c": 2.28}, "birefringence_at_long_wavelengths": 0.28, "birefringence_at_589_nm": 0.321, "abbe_number": 15, "onset_of_direct_absorption_at_1_per_μm_eV": 3.39, "onset_above_band_gap_eV": 0.03, "onset_of_direct_absorption_at_10_per_μm_eV": 3.57, "direct_absorption_at_589_nm_per_μm": 0, "efficiency_of_an_ideal_solar_cell_0.5_μm_thick_by_direct_absorption_percent": 1.7}, "structure": {"cell": {"a": 3.04, "c": 14.09}, "sites": [["Li", "3a", 0, 0, 0], ["Rh", "3b", 0, 0, 0.5], ["O", "6c", 0, 0, 0.2434]], "relaxed_in": "r²SCAN", "starting_structure": "a calculated one from the Materials Project"}, "ground_state": {"method": "r²SCAN", "program": "dft", "energy_above_hull_meV_per_atom": 0, "magnetic_order": "none"}, "notes_on_the_results": {"notes": ["Every transition is moved up by 1.52 eV, which makes the least direct gap 3.39 eV, as in HSE06. The band gap in HSE06 is 3.36 eV, and without phonons nothing is absorbed between the two.", "The transition across r²SCAN's least direct gap, at a point near k = (0.26, 0, 1.05), is weak: its Kane energy 2|p|²/m is 0.27 eV, as a mean over polarisations (0.20 across c and 0.40 along c). The first transition at that point whose mean Kane energy is 1 eV or more lies 3.04 eV higher.", "Up to 10 eV, the mean ε₂, smoothed, has peaks of 8.0 at 4.4 eV, 6.1 at 5.0 eV, 7.2 at 6.5 eV and 10 at 7.5 eV."]}, "run_times": {"this_property": ["HSE06 single point with band energies (4 atoms, 256 k-points, bands at 4 k-points): 9 s on 16 vCPUs (AMD EPYC).", "r²SCAN single point with independent-particle optics, 2 runs (4 atoms, 500 k-points): 4 s (1 k-point for the optics, 12 empty bands) and 35 s (16 empty bands) on 4 vCPUs (AMD EPYC).", "Together these used 5.0 vCPU-minutes."]}}